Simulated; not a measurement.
{"formula": "Ni2Rh", "space_group": "C2/c", "property": "relaxed structure and formation energy", "method": {"name": "r²SCAN", "program": "dft", "known_error": "On magnetic metals in our tests, it missed measured formation enthalpies by 0.08 eV per atom and volumes by 2% on average. Its competing phases and elements may have used any of our builds. Put on one zero, their energies agreed within 0.13 meV per atom in nine of ten, but about one magnetic run in fifty ended in another state."}, "notes": ["A learned potential took the relaxation's first steps, and DFT finished it. No distortion of lower symmetry was looked for, except any that an order of spins or orbitals brings, so the crystal may be unstable against one.", "The hull is built from a list of measured and predicted phases of these elements, in the same method. Most of those were relaxed by a learned potential and then loosely by DFT, which in a few left the potential's cell as it was.", "In our tests the cohesive energies of 22 transition metals missed by 0.4 eV per atom on average, and a compound carries its elements' errors in proportion.", "The states at the Fermi level are averaged over about 0.1 eV.", "A label such as Ni1 counts that element's sites, in the structure's order.", "The formation energy is relative to ferromagnetic fcc Ni and fcc Rh.", "Our list of phases has no other structure of this formula, so none was compared.", "The calculation leaves out spin–orbit coupling, which is strong on Rh, and can change or remove the moments, and with them the order and any gap.", "r²SCAN can give a metal moments that are too large, or that the real one lacks, and can choose the wrong order."], "values": {"formation_energy_eV_per_atom": 0.002, "energy_above_hull_meV_per_atom": 4, "cohesive_energy_eV_per_atom": 4.91, "band_gap_eV": 0.0, "states_at_fermi_level_per_eV_per_atom": 0.86, "unenhanced_sommerfeld_coefficient_mJ_per_K2_per_mol_of_atoms": 2.02, "density_g_per_cm3": 10.31, "volume_Å3_per_atom": 11.83, "magnetic_order": "ferromagnetic", "kind_of_order_is_decided_in_this_method": true, "net_moment_μB_per_formula_unit": 2.6, "dimensions_of_bonding": 3, "is_polar": false, "nearest_neighbours_Å": {"Ni–Ni": 2.52, "Ni–Rh": 2.52}, "neighbours": {"Ni1": "7 Ni (1 at 2.52, 2 at 2.56 and 4 at 2.57 Å) and 5 Rh (1 at 2.52, 2 at 2.55 and 2 at 2.57 Å) [cuboctahedron]", "Ni2": "7 Ni (1 at 2.52, 2 at 2.55 and 4 at 2.57 Å) and 5 Rh (2 at 2.52, 2 at 2.56 and 1 at 2.61 Å) [cuboctahedron]", "Rh": "10 Ni at 2.52 to 2.61 Å and 2 Rh at 2.61 Å [cuboctahedron]"}, "lowest_mixture_of_other_formulas": [{"formula": "Ni4Rh", "space_group": "I4/m", "share_of_atoms": 0.833, "formation_energy_eV_per_atom": -0.002, "structure_is_from": "Alexandria"}, {"formula": "Rh", "share_of_atoms": 0.167}], "energy_above_that_mixture_meV_per_atom": 4}, "structure": {"cell": {"a": 4.424, "b": 7.653, "c": 4.458, "beta": 109.85}, "sites": [["Ni", "4e", 0, 0.0816, 0.25], ["Ni", "4e", 0, 0.7523, 0.25], ["Rh", "4e", 0, 0.4112, 0.25]], "relaxed_in": "r²SCAN", "before_relaxation": {"source": "a calculated one from the Alexandria database", "space_group": "C2/c", "cell": {"a": 4.474, "b": 7.724, "c": 4.51, "beta": 109.85}, "sites": [["Ni", "4e", 0, 0.0817, 0.25], ["Ni", "4e", 0, 0.7519, 0.25], ["Rh", "4e", 0, 0.4118, 0.25]]}}, "notes_on_the_results": {"notes": ["The relaxed crystal is itself among the listed phases, one from Alexandria."]}, "run_times": {"relaxation_and_ground_state": ["The learned potential PET-OMat, first guess at the structure, which DFT may not use (6 atoms): 11 s on 4 vCPUs (Intel Xeon).", "r²SCAN single point, 11 runs (6 atoms): from 17 s (600 k-points, light settings) to 2.2 min (600 k-points, spin-polarised, light settings) on 4 vCPUs (Intel Xeon), summing to 7.7 min.", "r²SCAN single point, 28 runs (spin-polarised): from 6 s (12 atoms, 324 k-points, light settings) to 74 s (12 atoms, 660 k-points) on 16 vCPUs, summing to 14 min.", "r²SCAN relaxation, 4 runs (spin-polarised): from 22 s (6 atoms, 525 k-points, 5 steps) to 72 s (12 atoms, 324 k-points, 5 steps) on 16 vCPUs (Intel Xeon), summing to 3.2 min.", "r²SCAN single point, 2 runs (6 atoms, 600 k-points, spin-polarised, light settings): 4.7 to 4.8 min each on 4 vCPUs (Intel Xeon).", "r²SCAN single point with band energies, 2 runs (6 atoms, 11×11×11 k-mesh, bands at 439 k-points, spin-polarised): 26 to 36 s each on 16 vCPUs (Intel Xeon).", "Together these used 6.1 vCPU-hours."]}}